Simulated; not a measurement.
{"formula": "Hf2NiPdCu2Ga2", "space_group": "P-4m2", "property": "plasma frequency and Fermi velocity", "method": {"name": "r²SCAN", "program": "The DFT code and BoltzTraP2 26.3.1", "known_error": "In our tests on 28 metals, its plasma frequencies missed the measured ones by 13% in the median and were mostly too high, most of all in the magnets Fe and FeSn, at 1.7 and 2.6 times the measured."}, "notes": ["BoltzTraP2 interpolated the bands from 168 irreducible k-points. The sums over the Fermi surface are at 300 K, without spin–orbit coupling. The plasma frequency is Drude's, unscreened. All electrons are taken to have one mean free path λ, which isn't calculated. Correlations that make electrons heavier are left out."], "structure": {"cell": {"a": 4.321, "c": 6.31}, "sites": [["Hf", "2g", 0, 0.5, 0.2382], ["Ni", "1a", 0, 0, 0], ["Pd", "1c", 0.5, 0.5, 0.5], ["Cu", "1b", 0.5, 0.5, 0], ["Cu", "1d", 0, 0, 0.5], ["Ga", "2g", 0, 0.5, 0.7604]], "relaxed_in": "r²SCAN", "starting_structure": "a calculated one from the Open Quantum Materials Database"}, "values": {"plasma_frequency_eV": 3.77, "rms_fermi_velocity_1e5_m_per_s": 4.99, "resistivity_times_mean_free_path_1e-16_ohm_m2": 17.9, "lowest_plasma_frequency_eV": 3.6, "highest_plasma_frequency_eV": 3.85, "resistivity_times_mean_free_path_along_best_axis_1e-16_ohm_m2": 17.1, "resistivity_times_mean_free_path_along_worst_axis_1e-16_ohm_m2": 19.5}, "ground_state": {"method": "r²SCAN", "program": "dft", "energy_above_hull_meV_per_atom": 69, "magnetic_order": "none"}, "notes_on_the_results": {"notes": ["The plasma frequency is 3.85 eV in the ab plane and 3.60 along c, with a root mean square of 3.77. On their own k-mesh, these sums have 0.32 states per eV and atom at the Fermi level.", "The resistivity times λ is 17.1 × 10⁻¹⁶ Ω m² in the ab plane and 19.5 along c, with a harmonic mean of 17.9."]}, "run_times": {"this_property": ["r²SCAN single point with band energies, 2 runs (8 atoms, 392 k-points): 25 s (bands at 75 k-points) and 40 s (bands at 168 k-points) on 4 vCPUs (AMD EPYC).", "r²SCAN single point with band energies (8 atoms, 392 k-points, bands at 320 k-points): 32 s on 16 vCPUs (AMD EPYC).", "BoltzTraP2, band interpolation and Boltzmann transport, 2 runs (8 atoms): 5 s (5 bands, 75 irreducible k-points) and 7 s (6 bands, 168 irreducible k-points) on 4 vCPUs (AMD EPYC).", "Together these used 14 vCPU-minutes."]}}